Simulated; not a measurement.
{"material": "Pmmn Cu₃Ge(001) on P6/mmm LaZn₅(10-10)", "family": "joints between two conductors", "design": {"substrate": "LaZn5", "film": "Cu3Ge", "fit": 1}, "method": "One abrupt interface between two stoichiometric slabs in vacuum, at 0 K, with the film strained to the substrate. Indices are on the axes of each space group's standard setting. Each crystal was relaxed beforehand in r²SCAN+rVV10 in VASP. The learned potential PET-MAD ranked its faces and endings, and with D3 chose the arrangement, and but for magnetic metals and some other magnets set the film's thinning and inner displacements and each slab's far face, which DFT holds as they are. r²SCAN+rVV10 in our DFT code (PAW, 480 eV, dipole correction) relaxed up to 6 Å on each side of the interface, and the same atoms of each slab alone, for up to three pairs of endings. The values are those of the pair with the highest work of separation less the cost of its two cuts, which is the potential's less what the bare slabs gain in DFT.", "check_against_measurements": {"summary": "The works were compared with published values for 30 pairs. The 6 pairs of solid elements, whose values rest on estimated surface energies, were 0.27 J/m² off (root mean square), but the 24 of a metal on a carbide, nitride or boride, mostly measured as liquid drops and then raised by 28% (the median by which the solid metals' calculated surface energies exceed their liquids' measured surface tensions), were 1.3 J/m² too high on average, and their differences hardly beat predicting none (1.15 against 1.26 J/m²). The work functions of 41 faces, nearly all of elements, were 0.31 eV off, and 0.11 eV too low on average. Works between other compounds, and the distance, are unchecked. About a fifth of the library was added after this comparison: most of its magnets, ordered alloys and semimetals, every crystal of over 24 atoms, and those with Pr, Nd or a noble gas.", "properties": {"work of separation": {"bar": "missed, with an error in a change of 1.18 J/m², against a bar of 0.45 and 1.44 for predicting no change", "least_change_taken_as_resolved": "1.45 J/m²"}, "contact potential": {"bar": "missed, with an error in a change of 0.41 eV, against a bar of 0.30 and 0.82 for predicting no change", "least_change_taken_as_resolved": "0.45 eV"}}}, "warnings": ["Nothing tests how far the two crystals would react in time, or whether this interface could be grown. Other faces, endings or oxygen contents can give very different values."], "substrate": {"formula": "LaZn5", "space_group": "P6/mmm", "lattice_lengths_A": [5.41, 5.41, 4.183], "face": "(10-10)", "cells_in_the_ending": 1, "outer_planes_before_relaxing": "Zn, LaZn at 1.6 Å", "on_the_relaxed_bare_face": "each element's outermost atom lies at a depth of 0.0 Å for Zn and 1.5 Å for La", "bare_work_function_eV": 4.08}, "film": {"formula": "Cu3Ge", "space_group": "Pmmn", "lattice_lengths_A": [4.158, 5.218, 4.519], "face": "(001)", "cells_in_the_ending": 1, "outer_planes_before_relaxing": "CuGe, Cu₂ at 0.8 Å, Cu₂ at 2.3 Å, CuGe at 3.0 Å", "on_the_relaxed_bare_face": "each element's outermost atom lies at a depth of 0.0 Å for Ge and 0.1 Å for Cu", "note": "The lattice lengths are the unstrained crystal's, and the bare levels the strained film's.", "bare_work_function_eV": 4.72}, "fit": "1 cell of Cu₃Ge(001) on 1 of LaZn₅(10-10), with [100] along [0001], in 22.6 Å² and 42 atoms; the film is strained by +3.7% and +0.6% in the plane and −2.2% along its normal", "values": {"work_of_separation_J_per_m2": 2.9, "shortest_distance_across_A": 2.41, "contact_potential_eV": 0.63}, "standard_errors": {}, "definitions": {"work_of_separation_J_per_m2": "The energy to part the interface into two relaxed slabs, with the film still strained.", "shortest_distance_across_A": "The shortest distance between an atom of the substrate and one of the film.", "contact_potential_eV": "The film's work function less the substrate's, on the bare faces that join."}, "search": ["the learned potential PET-MAD, with D3's dispersion, relaxed 48 placings of 6 pairs of endings, and has a work of separation of 3.19 J/m² for this one", "LaZn₅ ends, before relaxing and in one cell of its face, in Zn, LaZn at 1.6 Å", "Cu₃Ge ends, before relaxing and in one cell of its face, in CuGe, Cu₂ at 0.8 Å, Cu₂ at 2.3 Å, CuGe at 3.0 Å"], "other_endings": ["in the same DFT with LaZn₅ ending in LaZn, Zn at 1.6 Å, Zn₂ at 2.3 Å, which ranks 0.26 J/m² behind: contact potential +1.59 eV and work of separation 2.51 J/m², with a bare work function of 3.12 eV for LaZn₅ and Cu–Zn nearest across (its joined cell's furthest atom, of Cu, moved 0.20 Å)", "in the same DFT with Cu₃Ge ending in Cu₂, CuGe at 0.8 Å, CuGe at 2.3 Å, which ranks 0.29 J/m² behind: contact potential +0.60 eV and work of separation 2.65 J/m², with a bare work function of 4.69 eV for Cu₃Ge and Cu–Zn nearest across (its joined cell's furthest atom, of Cu, moved 0.56 Å)"], "bonding": "shortest distance across 2.41 Å (Cu–Zn, the film's atom first); contacts within 1.17 times their covalent radii and 0.7 Å of both atoms' shortest: Cu–Zn 22.1 per nm² at 2.41–2.63 Å, Ge–La 8.8 per nm² at 3.18 Å", "structure": {"cell_A": [[4.183, 0.0, 0.0], [0.0, 5.41, 0.0], [0.0, 0.0, 38.4]], "symbols": "Zn Zn Zn La Zn Zn Zn Zn Zn La Zn Zn Zn Zn Zn La Zn Zn Cu Ge Cu Cu Cu Cu Ge Cu Cu Ge Cu Cu Cu Cu Ge Cu Cu Ge Cu Cu Cu Cu Ge Cu", "substrate_atoms": 18, "positions_from_the_learned_potential_A": [[2.09, 1.28, 6.52], [2.09, 4.13, 6.52], [4.18, 2.7, 6.87], [0.0, 5.41, 8.53], [2.09, 2.7, 8.69], [4.18, 2.7, 10.16], [2.09, 4.07, 10.92], [2.09, 1.34, 10.93], [0.0, 5.41, 11.67], [0.0, 2.7, 13.23], [2.09, 5.41, 13.23], [4.18, 5.41, 14.79], [2.09, 1.33, 15.54], [2.09, 4.06, 15.52], [0.0, 2.68, 16.29], [0.0, 5.4, 17.97], [2.09, 2.7, 17.74], [0.0, 2.74, 19.08], [0.0, 0.25, 31.75], [0.0, 2.96, 31.88], [2.09, 1.65, 31.26], [2.09, 4.27, 31.26], [0.0, 1.65, 29.69], [0.0, 4.27, 29.69], [2.09, 0.25, 29.12], [2.09, 2.96, 29.04], [0.0, 0.25, 27.58], [0.0, 2.95, 27.48], [2.09, 1.61, 26.87], [2.09, 4.3, 26.87], [0.0, 1.6, 25.4], [0.0, 4.31, 25.4], [2.09, 0.25, 24.76], [2.09, 2.95, 24.68], [0.0, 0.24, 23.25], [0.0, 2.96, 23.18], [2.09, 1.62, 22.51], [2.09, 4.34, 22.53], [0.0, 1.49, 21.09], [0.0, 4.31, 21.05], [2.1, 0.3, 20.32], [2.09, 3.07, 20.28]], "relaxed_positions_A": [[2.09, 1.28, 6.52], [2.09, 4.13, 6.52], [4.18, 2.7, 6.87], [0.0, 5.41, 8.53], [2.09, 2.7, 8.69], [4.18, 2.7, 10.16], [2.09, 4.07, 10.92], [2.09, 1.34, 10.93], [0.0, 5.41, 11.67], [0.0, 2.7, 13.23], [2.09, 5.41, 13.23], [4.18, 5.42, 14.8], [2.09, 1.34, 15.59], [2.09, 4.12, 15.58], [0.0, 2.76, 16.33], [0.0, 5.48, 17.97], [2.09, 2.74, 17.78], [0.0, 2.8, 19.16], [0.0, 0.2, 31.87], [0.0, 2.91, 32.01], [2.09, 1.6, 31.38], [2.09, 4.22, 31.38], [0.0, 1.6, 29.81], [0.0, 4.22, 29.81], [2.09, 0.2, 29.24], [2.09, 2.91, 29.16], [0.0, 0.2, 27.7], [0.0, 2.91, 27.6], [2.09, 1.56, 26.99], [2.09, 4.25, 26.99], [0.0, 1.55, 25.52], [0.0, 4.26, 25.52], [2.09, 0.21, 24.85], [2.09, 2.91, 24.78], [0.0, 0.19, 23.35], [0.0, 2.9, 23.23], [2.09, 1.55, 22.58], [2.09, 4.27, 22.59], [0.0, 1.44, 21.15], [0.0, 4.3, 21.12], [2.09, 0.21, 20.36], [2.09, 2.93, 20.4]], "largest_force_eV_per_A": 0.024}, "run_times": ["structure search with the learned potential PET-MAD and D3 (42 atoms): 98 s on 16 vCPUs (AMD EPYC).", "r²SCAN+rVV10 relaxation of a slab in our DFT code, 7 runs (18 to 42 atoms): 59 to 131 s each on 16 vCPUs (Intel Xeon).", "r²SCAN+rVV10 single point of a slab in our DFT code, 7 runs (18 to 42 atoms): 15 to 145 s each on 16 vCPUs (Intel Xeon)."]}